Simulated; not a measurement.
{"formula": "CoGe4", "space_group": "P3_121", "property": "relaxed structure and formation energy", "method": {"name": "r²SCAN", "program": "dft", "known_error": "On alloys and other crystals with few anions or none in our tests, it missed measured formation enthalpies by 0.05 eV per atom and volumes by 1.5% on average. Its competing phases and elements may have used any of our builds. Put on one zero, their energies agreed within 0.13 meV per atom in nine of ten, but about one magnetic run in fifty ended in another state."}, "notes": ["A learned potential took the relaxation's first steps, and DFT finished it. No distortion of lower symmetry was looked for, except any that an order of spins or orbitals brings, so the crystal may be unstable against one.", "The hull is built from a list of measured and predicted phases of these elements, in the same method. Most of those were relaxed by a learned potential and then loosely by DFT, which in a few left the potential's cell as it was.", "In our tests the cohesive energies of 22 transition metals missed by 0.4 eV per atom on average, and a compound carries its elements' errors in proportion.", "The states at the Fermi level are averaged over about 0.1 eV.", "A label such as Ge1 counts that element's sites, in the structure's order.", "The formation energy is relative to ferromagnetic fcc Co (lower in r²SCAN than its usual form) and diamond Ge.", "Our list of phases has no other structure of this formula, so none was compared.", "r²SCAN puts the magnetic metals Cr, Fe and Co too low in energy beside many of their compounds, so one that has been made can seem unstable, most of all where that element is among its competing phases. In our tests, the formation energies of CoSb, Co₂P, Zr₂Co, HfCo₂, FeGe, FeSi and Cr₃Si lay about 0.1 to 0.2 eV per atom above measured ones, but those of Pt's alloys with Cr or Fe (CrPt₃, FePt, FePt₃ and Fe₃Pt) lay about as far below."], "values": {"formation_energy_eV_per_atom": 0.099, "energy_above_hull_meV_per_atom": 141, "cohesive_energy_eV_per_atom": 3.95, "band_gap_eV": 0.0, "states_at_fermi_level_per_eV_per_atom": 0.22, "unenhanced_sommerfeld_coefficient_mJ_per_K2_per_mol_of_atoms": 0.51, "density_g_per_cm3": 7.19, "volume_Å3_per_atom": 16.15, "magnetic_order": "none", "dimensions_of_bonding": 3, "is_polar": false, "nearest_neighbours_Å": {"Co–Ge": 2.41}, "neighbours": {"Co": "8 Ge at 2.41 to 2.50 Å", "Ge1": "2 Co at 2.48 Å and 7 Ge at 2.63 to 2.86 Å", "Ge2": "2 Co at 2.50 Å and 5 Ge (2 at 2.58, 1 at 2.70 and 2 at 2.88 Å)", "Ge3": "2 Co at 2.41 and 2.43 Å and 5 Ge at 2.58 to 2.88 Å"}, "lowest_mixture_of_other_formulas": [{"formula": "Ge", "share_of_atoms": 0.6}, {"formula": "CoGe", "space_group": "Pnma", "share_of_atoms": 0.4, "formation_energy_eV_per_atom": -0.104, "structure_is_by_analogy": true}], "energy_above_that_mixture_meV_per_atom": 141}, "structure": {"cell": {"a": 6.052, "c": 7.639}, "sites": [["Co", "3a", 0.318, 0, "1/3"], ["Ge", "3b", 0.061, 0, "5/6"], ["Ge", "3b", 0.615, 0, "5/6"], ["Ge", "6c", 0.2336, 0.4922, 0.9374]], "relaxed_in": "r²SCAN", "before_relaxation": {"source": "a guess, made by putting other elements into a known structure and scaling its cell", "space_group": "P3_121", "cell": {"a": 6.172, "c": 7.769}, "sites": [["Co", "3a", 0.3177, 0, "1/3"], ["Ge", "3b", 0.0704, 0, "5/6"], ["Ge", "3b", 0.6132, 0, "5/6"], ["Ge", "6c", 0.2221, 0.4827, 0.9483]]}}, "notes_on_the_results": {"notes": ["The relaxed crystal is itself among the listed phases, one built by analogy.", "No lower state came from starting with parallel spins."]}, "run_times": {"relaxation_and_ground_state": ["The learned potential PET-OMat, first guess at the structure, which DFT may not use (15 atoms): 9 s on 4 vCPUs (AMD EPYC).", "r²SCAN single point, 4 runs (15 atoms): from 17 s (144 k-points, light settings) to 36 s (144 k-points, spin-polarised, light settings) on 4 vCPUs (AMD EPYC), summing to 1.8 min.", "r²SCAN single point (15 atoms, 448 k-points): 16 s on 16 vCPUs (AMD EPYC).", "r²SCAN relaxation (15 atoms, 144 k-points, 6 steps): 19 s on 16 vCPUs (AMD EPYC).", "r²SCAN single point with band energies (15 atoms, 240 k-points, bands at 117 k-points): 21 s on 16 vCPUs (AMD EPYC).", "Together these used 23 vCPU-minutes."]}}